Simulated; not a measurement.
{"property": "binding of a point defect to a dislocation", "host": "ZnO", "host_structure": "wurtzite", "dislocation": "perfect basal screw dislocation", "burgers_vector": "1/3⟨11-20⟩, 3.24 Å long", "line": "⟨11-20⟩", "form": "shuffle set, in the middle of a six-membered ring (rings as seen along the line)", "defect": "interstitial H", "series": ["Interstitials at the perfect basal screw dislocation (shuffle set) in ZnO, by defect", "Interstitial H at the dislocations of ZnO, by dislocation"], "definition": "The defect's energy in the perfect crystal less that at its best place found at the core, each over the same cell without it, so that a positive value means attraction. The defect is defined by the atoms added and removed, and may take any shape. The main value has the Fermi level at the middle of each method's own gap, and on each side the charge that HSE06 makes stable there, among those found. The cores' own bands keep their filling.", "cell": "A periodic cell of 576 atoms, 12.9 Å long along the line, has two straight dislocations of opposite sign. Each lies 16 Å from the nearest other, and the cell was strained to cancel its mean stress, except along the line. They were begun undissociated, and the cell is too small for widely split partials. One dislocation takes the defect.", "method": "Plane-wave PAW DFT in our DFT code, at 0 K, with no vibrations or spin–orbit coupling. Every run has a cutoff of 330 eV (the middle of its fade, and below the program's default for many elements) and Gaussian smearing of 0.01 eV. r²SCAN relaxed the structures, at its own lattice. The values in HSE06 and a dielectric-dependent r²SCAN hybrid (23.0% exact exchange, which is 1/ε∞ in r²SCAN) are single points on those. Each supercell's energy follows our DFT code's search for lower electronic states, magnetic ones included. The reference is a perfect supercell of 576 atoms with the same length along the line. Forces are under 0.02 eV/Å, at the k-point (¼, ¼, ¼). Charged cells have Kumagai and Oba's correction, with r²SCAN's static permittivity (a mean of 9.1), and the two cells are aligned by the potential at the atoms farthest from the cores. A charge counts only where our own test finds its carriers bound to the defect, and not spread through the cell or along a core. A carrier that only a hybrid's own relaxation would trap is missed.", "search": "At the core the learned potential PET-MAD made 96 relaxations, from unlike hollows and other places and from random leaps. At each charge of the main search another learned potential relaxed 76 starts. DFT relaxed 6 structures: the lowest of those, and at other charges its own lowest. The perfect crystal was searched likewise, with 11 in DFT.", "known_errors": "This kind of calculation missed its small check against measurements. In Si, r²SCAN binds neutral O 44% and neutral B 90% more strongly than measured, and neutral Au 53% more weakly, though measurements average over sites. A weaker check of sites, mostly against images of nitride alloys, passed with 9 of 10: in eight cases in GaN, AlN and diamond (four from one experiment) r²SCAN puts the solute on the observed side of the core, as its size alone would, and in GaN it picks the dislocation that gathers more Al, but not the one that gathers more Mg. Binding energies in other hosts, and the charge levels, are unchecked. In 15 repeats, a cell with 1.8 times the atoms changed r²SCAN's binding by 0.025 eV (3%) on average, and by up to 0.08 eV (20%) for a charged dopant in GaAs. In 5, a longer line changed it by 0.016 eV (1%) on average. In 29 random cases, two searches from different seeds, one twice as wide and neither with exchanges of atoms, gave main values within 0.05 eV in 25. For a vacancy and an interstitial in SiC they differed by 0.6 and 0.7 eV (19 and 66%). In 6 cases the energy at some charge differed by over 0.1 eV, so the other charges and the levels are less sure. On 67 bindings in 14 semiconductors, r²SCAN in VASP differed by 0.024 eV (2%) on average, and at most by 0.18 eV (43%), for Cu in InP. That leaves out five in which VASP ended in another spin state, and those in which it gave no value. In 58 tests of r²SCAN, PBEsol and RPBE on small cells, these settings gave forces within 0.5% of those at 600 eV with the default cores.", "charge": {"at_the_core": 1, "in_the_perfect_crystal": 1}, "binding_energy_eV": {"r²SCAN": 0.69, "HSE06": 0.75, "dielectric-dependent r²SCAN hybrid": 0.75}, "agreement": "All find attraction. They span 0.06 eV, or 8% of their mean size.", "by_charge": {"+3": {"r²SCAN at the core": "not calculated", "r²SCAN in the perfect crystal": "leaves holes in a band"}, "+1": {"r²SCAN at the core": "1 O at 0.98 Å, 0.0 μB", "r²SCAN in the perfect crystal": "1 O at 0.96 Å, 0.0 μB", "binding_eV": {"r²SCAN": 0.69, "HSE06": 0.75}}, "0": {"r²SCAN at the core": "leaves electrons in a band", "r²SCAN in the perfect crystal": "leaves electrons in a band"}, "−1": {"r²SCAN at the core": "not calculated", "r²SCAN in the perfect crystal": "leaves electrons in a band"}}, "charge_levels": {"about": "Transitions between the charges that count, in eV above the perfect crystal's valence edge, so with no shallow, hydrogen-like ones. HSE06 has only the charges that r²SCAN makes stable, or nearly so, in or near its gap, at the core or in the crystal. The core's are given only within the window in which the clean core stays neutral, as judged by the clean array's bands and by opening a bond to trap two carriers, with like trials of one.", "r²SCAN": {"crystal's_gap": 1.26, "in_the_perfect_crystal": "none found", "window": [0.01, 1.19], "at_the_core": "none found", "binding_eV_with_the_Fermi_level_at_the_window's_ends": [0.69, 0.69]}, "HSE06": {"crystal's_gap": 2.54, "in_the_perfect_crystal": "none found", "window": [0.03, 2.46], "at_the_core": "none found", "binding_eV_with_the_Fermi_level_at_the_window's_ends": [0.75, 0.75]}}, "by_place": {"about": "r²SCAN's binding at each unlike place that it relaxed, with the charge +1 there and in the perfect crystal.", "columns": ["x from the core's middle (Å)", "y", "the clean site's volume (% over the crystal's)", "nearest atoms", "binding (eV)"], "rows": [[1.1, 0.2, -1.2, "1 O at 0.98 Å", 0.69], [-0.1, -1.5, -1.0, "1 O at 0.98 Å", 0.59], [1.6, -0.8, -0.9, "1 O at 0.98 Å", 0.55], [1.0, -1.5, -0.9, "1 O at 0.98 Å", 0.53]]}, "structures_in_r²SCAN": {"about": "Of the main states. Atoms are given in Å from the guest, with z along the line, and at the core y normal to (0001). The crystal's nearest neighbours are 1.97 Å apart. An interstitial's clean site is the six nearest atoms of the clean cell. A Löwdin charge depends on its basis, and suits only a comparison of the two places.", "clean_core": {"period_ang": 3.24, "in_6.47_ang_of_line": {"rings_of_3_4_5_or_7_atoms": {}, "atoms_without_their_four_usual_neighbours": {}}, "shortest_and_longest_bonds_ang": {"Zn–O": [1.96, 2.06]}, "least_and_greatest_bond_angle_deg": [88, 132]}, "at_the_core": {"ang_from_the_core's_middle": 1.1, "clean_site's_Voronoi_volume_percent_over_the_crystal's": -1.2, "electron's_potential_energy_at_the_clean_site_over_the_far_atoms'_eV": -0.16, "nearest_atoms": "1 O at 0.98 Å", "host_atoms_that_moved_over_0.3_bonds": 1, "Lowdin_charge_e": 0.32, "moment_added_to_the_cell_muB": 0.0, "charge_correction_eV": 0.1, "atoms": ["H 0.00 0.00 0.00", "O -0.23 0.94 -0.17", "O 0.67 -1.67 0.37", "Zn -0.25 -1.78 -1.36", "Zn 0.78 1.58 1.53", "Zn -0.30 -1.15 2.16", "Zn 0.70 1.41 -1.99", "Zn -2.16 1.45 0.53", "O 2.53 0.82 1.12", "Zn 2.58 -1.13 0.68", "O -2.01 -1.73 1.27", "O -0.32 0.78 2.95", "Zn -3.00 -1.12 -0.41", "O -3.03 0.78 -1.10", "O 2.54 0.78 -2.13", "O -2.07 -1.83 -2.01"]}, "in_the_perfect_crystal": {"nearest_atoms": "1 O at 0.96 Å", "host_atoms_that_moved_over_0.3_bonds": 1, "Lowdin_charge_e": 0.32, "moment_added_to_the_cell_muB": 0.0, "charge_correction_eV": 0.09, "atoms": ["H 0.00 0.00 0.00", "O 0.00 0.96 0.00", "Zn 0.00 -2.08 0.00", "Zn -1.00 1.46 -1.73", "Zn 1.99 1.46 0.00", "Zn -1.00 1.46 1.73", "O 1.90 -1.92 0.00", "O -0.95 -1.92 -1.65", "O -0.95 -1.92 1.65", "O 2.80 0.74 -1.62", "O 2.80 0.74 1.62", "O 0.00 0.74 -3.23", "O -2.80 0.74 -1.62", "O -2.80 0.74 1.62", "O 0.00 0.74 3.23", "Zn 0.00 -1.24 -3.24", "Zn 0.00 -1.24 3.24", "Zn 2.81 -1.24 -1.63", "Zn 2.81 -1.24 1.63", "Zn -2.81 -1.24 -1.62", "Zn -2.82 -1.24 1.62"]}}, "run_times": ["r²SCAN relaxation of the host alone in the dipole's cell, with a search for lower electronic states, in our DFT code (576 atoms): 30 s on one H100.", "a search of a defect's sites and shapes, with the learned potential PET-MAD, 2 runs (576 atoms): 762 to 1,138 s each on 16 vCPUs (AMD EPYC 9755).", "r²SCAN relaxation of the defect in the dipole's cell, with a search for lower electronic states, in our DFT code, 6 runs (577 atoms): 32 to 43 s each on one H100.", "relaxations with a learned potential, and not DFT, 8 runs (577 atoms): 19 to 28 s each on one shared H100.", "r²SCAN relaxation of the host after the guest has left, in the dipole's cell, with a search for lower electronic states, in our DFT code (576 atoms): 34 s on one H100.", "HSE06 single point of the defect in the dipole's cell, with a search for lower electronic states, in our DFT code (577 atoms): 65 s on one H100.", "HSE06 single point of the host alone in the dipole's cell, with a search for lower electronic states, in our DFT code (576 atoms): 65 s on one H100.", "r²SCAN relaxation of carriers that the clean core traps, in the dipole's cell, with a search for lower electronic states, in our DFT code, 4 runs (576 atoms): 35 to 72 s each on one H100.", "dielectric-dependent r²SCAN hybrid single point of the defect in the dipole's cell, with a search for lower electronic states, in our DFT code (577 atoms): 85 s on one H100.", "dielectric-dependent r²SCAN hybrid single point of the host alone in the dipole's cell, with a search for lower electronic states, in our DFT code (576 atoms): 84 s on one H100.", "r²SCAN relaxation of the host alone in the perfect supercell, with a search for lower electronic states, in our DFT code (576 atoms): 26 s on one H100.", "r²SCAN relaxation of the defect in the perfect supercell, with a search for lower electronic states, in our DFT code, 11 runs (577 atoms): 30 to 48 s each on one H100.", "HSE06 single point of the defect in the perfect supercell, with a search for lower electronic states, in our DFT code (577 atoms): 66 s on one H100.", "HSE06 single point of the host alone in the perfect supercell, with a search for lower electronic states, in our DFT code (576 atoms): 68 s on one H100.", "dielectric-dependent r²SCAN hybrid single point of the defect in the perfect supercell, with a search for lower electronic states, in our DFT code (577 atoms): 92 s on one H100.", "dielectric-dependent r²SCAN hybrid single point of the host alone in the perfect supercell, with a search for lower electronic states, in our DFT code (576 atoms): 78 s on one H100."]}